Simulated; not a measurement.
{"formula": "CaSn5Cl12", "space_group": "C2/m", "property": "electric field gradients and quadrupole couplings", "method": {"name": "r²SCAN+rVV10", "program": "dft", "known_error": "In our tests on 74 crystals, 83 quadrupole couplings of various elements lay typically 10% from the measured ones, and within 25% four times in five, though small ones can be far off."}, "notes": ["The gradients are for atoms at rest. Vzz is the tensor's principal value of largest size. A coupling is the size of eQVzz/h, for the isotope's tabulated quadrupole moment Q (Stone, IAEA, INDC(NDS)-0833, 2021). A site's number counts its element's sites in the structure's order.", "Spin–orbit coupling is left out, which can move the gradients at and beside Sn. In our tests it moved some heavy elements' by next to nothing, and Bi's in Bi₂Se₃ by over half.", "The remaining notes are on the crystal's structure and ground state.", "The gap of a halide in r²SCAN+rVV10 is typically 25 to 35% too narrow, by our tests."], "values": {"sites": {"Ca": {"Vzz_1e21_V_per_m2": 1.61, "asymmetry": 0.01, "isotope": "43Ca", "quadrupole_coupling_size_MHz": 1.59, "highest_NQR_line_MHz": 0.341}, "Sn1": {"Vzz_1e21_V_per_m2": 3.95, "asymmetry": 0.06}, "Sn2": {"Vzz_1e21_V_per_m2": 4.76, "asymmetry": 0.0}, "Sn3": {"Vzz_1e21_V_per_m2": 3.96, "asymmetry": 0.03}, "Cl1": {"Vzz_1e21_V_per_m2": -2.2, "asymmetry": 0.13, "Vzz_axis": "at 60° to its shortest bond (to Sn)", "isotope": "35Cl", "quadrupole_coupling_size_MHz": 4.35, "highest_NQR_line_MHz": 2.18}, "Cl2": {"Vzz_1e21_V_per_m2": -4.17, "asymmetry": 0.26, "Vzz_axis": "at 32° to its shortest bond (to Ca)", "isotope": "35Cl", "quadrupole_coupling_size_MHz": 8.23, "highest_NQR_line_MHz": 4.16}, "Cl3": {"Vzz_1e21_V_per_m2": -4.11, "asymmetry": 0.26, "Vzz_axis": "at 32° to its shortest bond (to Ca)", "isotope": "35Cl", "quadrupole_coupling_size_MHz": 8.13, "highest_NQR_line_MHz": 4.11}, "Cl4": {"Vzz_1e21_V_per_m2": -1.69, "asymmetry": 0.17, "Vzz_axis": "at 59° to its shortest bond (to Sn)", "isotope": "35Cl", "quadrupole_coupling_size_MHz": 3.33, "highest_NQR_line_MHz": 1.67}}}, "structure": {"cell": {"a": 7.344, "b": 12.721, "c": 11.434, "beta": 102.37}, "sites": [["Ca", "2a", 0, 0, 0], ["Sn", "2d", 0, 0.5, 0.5], ["Sn", "4g", 0, 0.3333, 0], ["Sn", "4h", 0, 0.1672, 0.5], ["Cl", "4i", 0.122, 0, 0.3698], ["Cl", "4i", 0.2801, 0, 0.8746], ["Cl", "8j", 0.2029, 0.1608, 0.1257], ["Cl", "8j", 0.1229, 0.334, 0.3667]], "relaxed_in": "r²SCAN+rVV10", "starting_structure": "a calculated one from the Alexandria database"}, "ground_state": {"method": "r²SCAN+rVV10", "program": "dft", "energy_above_hull_meV_per_atom": 84, "magnetic_order": "none"}, "notes_on_the_results": {"notes": ["By Löwdin's projections, Cl1's p orbital along the axis of Vzz holds 1.85 electrons, and the two across it 1.79 each on average; Cl2's p orbital along the axis of Vzz holds 1.88 electrons, and the two across it 1.79 each on average; Cl3's p orbital along the axis of Vzz holds 1.88 electrons, and the two across it 1.79 each on average. These counts move charge from anions to cations, so they compare only between sites with like neighbours, and to about 0.03 electron. In our tests an imbalance of under 0.2 electron followed the gradient poorly."]}, "run_times": {"this_property": ["r²SCAN+rVV10 single point with electric field gradients (18 atoms, 75 k-points): 17 s on 16 vCPUs (Intel Xeon).", "r²SCAN+rVV10 single point (18 atoms, 75 k-points): 18 s on 16 vCPUs (Intel Xeon).", "Together these used 9.3 vCPU-minutes."]}}